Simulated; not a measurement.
{"formula": "UO2(H2PO2)2·H2O", "space_group": "P2_1/c", "property": "magnetic ground state among collinear orders", "method": {"name": "r²SCAN+rVV10", "program": "dft", "known_error": "On compounds of Ce, Yb and the actinides in our tests, it told rightly whether a magnet has a net moment or is an antiferromagnet in 29 of 41, and gave moments to 30 of 43 that have no magnetic order. Its competing phases and elements may have used any of our builds. Put on one zero, their energies agreed within 0.13 meV per atom in nine of ten, but about one magnetic run in fifty ended in another state."}, "notes": ["The values leave out spin–orbit coupling.", "Where empty 5f levels set the gap, that in r²SCAN+rVV10 can be far narrower than a hybrid functional's, and we haven't tested it against measurement.", "With spin–orbit coupling a gap in r²SCAN+rVV10 is usually too narrow, so it needn't be nearer the real one than the gap without."], "caution": "Some of these results are doubtful; see the notes after them.", "structure": {"cell": {"a": 7.597, "b": 9.193, "c": 12.92, "beta": 123.81}, "sites": [["U", "4e", 0.2234, 0.2269, 0.4344], ["H", "4e", 0.1368, -0.0053, 0.2344], ["H", "4e", 0.1966, 0.7341, 0.909], ["H", "4e", 0.1753, 0.1438, 0.1881], ["H", "4e", 0.2675, 0.6431, 0.0881], ["H", "4e", 0.2942, 0.5885, 0.31], ["H", "4e", 0.4826, 0.01, 0.7419], ["P", "4e", 0.1091, 0.6507, 0.96], ["P", "4e", 0.4626, 0.0072, 0.8436], ["O", "4e", 0.0195, 0.6869, 0.6842], ["O", "4e", 0.0587, 0.0015, 0.4044], ["O", "4e", 0.0826, 0.2321, 0.5603], ["O", "4e", 0.2042, 0.0899, 0.2615], ["O", "4e", 0.3345, 0.0539, 0.0436], ["O", "4e", 0.4076, 0.1596, 0.8613], ["O", "4e", 0.4631, 0.1446, 0.5554]], "relaxed_in": "r²SCAN+rVV10", "starting_structure": "a calculated one from the Materials Project"}, "values": {"magnetic_order": "none", "kind_of_order_is_decided_in_this_method": true, "net_moment_μB_per_formula_unit": 0.0}, "ground_state": {"method": "r²SCAN+rVV10", "program": "dft", "energy_above_hull_meV_per_atom": 123}, "notes_on_the_results": {"notes": ["No moments survive from a start with parallel spins.", "The ground state's band edges weren't searched for again with spin–orbit coupling, so its gap with that may be too wide."]}}